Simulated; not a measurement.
{"formula": "CsPbBr3", "space_group": "Pnma", "property": "surface energy and band edges", "of": {"face": "(0 0 1)", "termination": "2 Br, with Br at 0.95 Å beneath it as cut"}, "method": {"name": "r²SCAN+rVV10 on a slab, with HSE06 for the band edges that are marked so", "program": "dft", "known_error": "In our tests on ten faces, ionisation energies were on average 0.4 eV off in HSE06 and 0.8 in r²SCAN, and up to 1.1 and 1.7 too low (MgO), and seven faces' affinities 0.3 and 0.4 eV off on average, and up to 0.9 and 1.2; the surface energy is untested."}, "notes": ["The cut breaks 8.1 Cs–Br (3.66 to 4.35 Å) and 4.0 Pb–Br (2.99 Å) bonds per nm², for the two new faces together.", "The slab is bare and stoichiometric. A learned potential (PET-OMat) chose its cut and starting positions, from which r²SCAN+rVV10 relaxed it, with its middle held. A reconstruction may have been missed.", "The remaining notes are on the crystal's structure and ground state.", "A real form can lie above another if it is made at high pressure or temperature. DFT can also misrank two forms, as r²SCAN puts rutile above anatase, and hcp Co above bcc.", "Without spin–orbit coupling, the gap in r²SCAN+rVV10 of a halide of Tl or Pb is typically about 10% too narrow.", "With spin–orbit coupling a gap in r²SCAN+rVV10 is usually too narrow, so it needn't be nearer the real one than the gap without."], "caution": "The crystal's structure or ground state is in some doubt; see the notes after the results.", "structure": {"cell": {"a": 8.435, "b": 11.732, "c": 7.909}, "sites": [["Cs", "4c", 0.0725, 0.25, 0.4746], ["Pb", "4a", 0, 0, 0], ["Br", "4c", 0.4957, 0.25, 0.5696], ["Br", "8d", 0.196, 0.5361, 0.6892]], "relaxed_in": "r²SCAN+rVV10", "starting_structure": "a measured one from the Crystallography Open Database", "slab": {"atoms": 60, "thickness_A": 23.7, "surface_cell": {"a": 8.44, "b": 11.73, "gamma": 90.0}}}, "values": {"surface_energy_J_per_m2": 0.22, "ionisation_energy_eV": 5.63, "electron_affinity_eV": 3.29, "ionisation_energy_hse06_eV": 5.8, "electron_affinity_hse06_eV": 3.16, "gap_at_face_eV": 2.33, "tensile_surface_stress_averaged_over_directions_N_per_m": 0.0, "outer_atoms_move_out_from_slab_middle_A": {"Br": -0.15}}, "measured": ["The measured ionisation energy is 6.53 eV, from a fit of the calculated density of states, by ultraviolet photoemission, on a film (Tao et al., arXiv:1902.06646, 2019).", "Measured on CsPbBr3 (orthorhombic perovskite, Pnma): ionisation energy 5.61 eV (film, UPS).", "Measured on CsPbBr3 (Pnma): ionisation energy 5.91 eV (film, UPS).", "Measured on CsPbBr3 (Pnma): ionisation energy 5.8 eV (film)."], "ground_state": {"method": "r²SCAN+rVV10", "program": "dft", "energy_above_hull_meV_per_atom": 14, "magnetic_order": "none"}, "notes_on_the_results": {"notes": ["The values leave out spin–orbit coupling, which takes the crystal's gap from 2.33 to 1.24 eV, and can move both band edges.", "The remaining notes are on the crystal's structure and ground state.", "The crystal lies 14 meV per atom above another structure of this formula, one from the Materials Project in space group Pnma too but with its atoms arranged differently."]}, "run_times": {"this_property": ["The learned potential PET-OMat, first guess at the structure, which DFT may not use (20 atoms): 12 s on 4 vCPUs (Intel Xeon).", "The learned potential PET-OMat, screening and relaxations of candidate slabs, 3 runs (at most 128 atoms): from 32 s (1 face) to 5.5 min (13 faces) on 16 vCPUs (Intel Xeon), summing to 7.2 min.", "r²SCAN+rVV10 relaxation in a fixed cell, 3 runs (cell with vacuum): from 1.7 min (20 atoms, 6 k-points, 5 steps) to 6.3 min (40 atoms, 4 k-points, 6 steps) on 4 vCPUs, summing to 11 min.", "r²SCAN+rVV10 single point (40 atoms, 6 k-points, cell with vacuum): 29 s on 16 vCPUs (Intel Xeon Platinum 8488C).", "r²SCAN+rVV10 single point, 5 runs: from 12 s (20 atoms, 18 k-points) to 73 s (40 atoms, 6 k-points, cell with vacuum) on 4 vCPUs (Intel Xeon), summing to 2.9 min.", "r²SCAN+rVV10 single point, 6 runs (cell with vacuum): from 19 s (20 atoms, 9 k-points) to 57 s (60 atoms, 6 k-points) on 16 vCPUs (Intel Xeon), summing to 3.4 min.", "r²SCAN+rVV10 single point, 2 runs (20 atoms, 4 k-points, cell with vacuum): 34 to 41 s each on 4 vCPUs (Intel Xeon).", "r²SCAN+rVV10 relaxation in a fixed cell, 4 runs (cell with vacuum): from 19 s (40 atoms, 6 k-points, 5 steps) to 87 s (60 atoms, 4 k-points, 5 steps) on 16 vCPUs, summing to 3.5 min.", "r²SCAN+rVV10 single point with band energies, 3 runs (cell with vacuum): from 86 s (40 atoms, 9 k-points, bands at 16 k-points) to 2.4 min (60 atoms, 6 k-points, bands at 14 k-points) on 16 vCPUs (Intel Xeon), summing to 5.4 min.", "r²SCAN+rVV10 single point with band energies, 2 runs (20 atoms, bands at 1 k-point): 16 s (12 k-points) and 25 s (18 k-points) on 4 vCPUs (Intel Xeon).", "HSE06 single point with band energies (20 atoms, 18 k-points, bands at 1 k-point): 31 s on 32 vCPUs (Intel Xeon).", "HSE06 single point, 3 runs (4 k-points, cell with vacuum): from 43 s (20 atoms) to 3.4 min (40 atoms) on 16 vCPUs (Intel Xeon), summing to 5.0 min.", "Together these used 8.0 vCPU-hours.", "These runs were for 4 cuts of its faces together."]}}